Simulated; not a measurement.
{"formula": "IrZnSn4", "space_group": "C2/m", "property": "orbital make-up of the electronic states", "method": {"name": "r²SCAN, with Löwdin's projections of the states", "program": "our DFT code", "known_error": "In our tests on 61 crystals, our DFT code and VASP agreed within 0.05 eV on a centre and 1 point on a share nine times in ten, but another choice of orbitals often changes a share by 10 to 60% of itself, and typically moves a centre by 0.1 eV, or by 0.3 for an early metal's d and 0.7 for a metal's p."}, "notes": ["Our DFT code projects the states on free atoms' orbitals, made orthogonal by Löwdin's method, and our own script averages over energy, so counts and shares are approximate.", "A shell's centre is the mean energy of the middle 80% of its filled states, over all its element's atoms, and its marks are the means around their 10% and 90% points. Its count includes its share of the bonds, so a formally empty shell has one too.", "In our tests against measurement (in arXiv:1505.05245 and arXiv:2007.11150), r²SCAN put the d states of Zn and Cd 1.6 to 3.2 eV too high.", "Energies are from the Fermi level, and states are counted down to −12 eV, or −17 for Zn 3d, Sn 5s and Sn 5p. A shell may have gaps between its marks, so its centre is a mean and needn't be a level. Weight in a distant band can pull a mark far out, and the centre too.", "Densities of states are of both spins, and are converged to about 5%, except beside narrow peaks and in dips. Those at the Fermi level are averaged over about 0.1 eV, so beside a steep edge they take in its tail.", "The rest of the states lies in shells that aren't named, such as most elements' outer s, or in no orbital, as between the atoms. Most metals' empty p shells aren't projected on, so their neighbours' counts and shares take in part of that weight.", "These states are calculated without spin–orbit coupling, which would split Ir 5d and Sn 5p.", "The remaining notes are on the crystal's structure and ground state.", "r²SCAN puts grey tin, the reference for Sn, about 0.1 eV per atom too far below white tin, the metal (against the real difference in Mehl et al., arXiv:2010.07168). So a metal's formation energy can be about 0.1 eV too high for each Sn atom, as our fit to measured intermetallics also finds, with a wide scatter. That changes its energy above the hull only where elemental Sn is a competing phase."], "values": {"filled_shells": {"Ir 5d": {"electrons_per_atom": 8.2, "centre_eV": -3.29, "lower_mark_eV": -5.5, "upper_mark_eV": -1.5}, "Zn 3d": {"electrons_per_atom": 10.0, "centre_eV": -8.07, "lower_mark_eV": -8.4, "upper_mark_eV": -7.7}, "Sn 5s": {"electrons_per_atom": 1.6, "centre_eV": -7.44, "lower_mark_eV": -10.8, "upper_mark_eV": -2.1}, "Sn 5p": {"electrons_per_atom": 2.6, "centre_eV": -4.06, "lower_mark_eV": -8.9, "upper_mark_eV": -1.2}}, "states_at_the_fermi_level_per_eV_per_atom": 0.42, "mean_states_per_eV_per_atom_in_ranges_from_the_fermi_level": {"−1.5 to 0 eV": 0.32, "−0.3 to 0 eV": 0.4, "0 to 0.3 eV": 0.36, "0 to 1.5 eV": 0.47}, "shares_at_the_fermi_level_percent": {"Sn 5p": 38, "Ir 5d": 25, "Sn 5s": 22, "the rest": 14}, "states_at_the_fermi_level_per_eV_per_atom_of_its_element": {"Ir 5d": 0.64, "Zn 3d": 0.009, "Sn 5s": 0.14, "Sn 5p": 0.24}}, "structure": {"cell": {"a": 9.598, "b": 9.554, "c": 7.092, "beta": 127.31}, "sites": [["Ir", "4g", 0, 0.2471, 0], ["Zn", "4f", 0.25, 0.25, 0.5], ["Sn", "4i", 0.0059, 0, 0.2243], ["Sn", "4i", 0.3017, 0, 0.7655], ["Sn", "8j", 0.1404, 0.3436, 0.772]], "relaxed_in": "r²SCAN", "starting_structure": "a calculated one from the Alexandria database"}, "ground_state": {"method": "r²SCAN", "program": "our DFT code", "energy_above_hull_meV_per_atom": 144, "magnetic_order": "none"}, "notes_on_the_results": {"notes": ["Within 1.5 eV of the Fermi level the density of states, per eV and atom and averaged over about 0.1 eV, is highest (0.56) at +1.20 eV. Within 1.5 eV of the Fermi level it is lowest (0.19) at −0.60 eV."]}, "run_times": {"this_property": ["Our DFT code, r²SCAN single point with density of states (12 atoms, 252 k-points, 1,452-point k-mesh for the density of states): 47 s on 16 vCPUs (AMD EPYC)."]}}